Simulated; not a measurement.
{"material": "rock-salt CaO with 4 Sr for Ca in 16 formula units, with its cations in a quasi-random order, stress-free", "wanted": "its energy against competing phases", "series": ["rock-salt MO with 4 Sr for M in 16 formula units, with its cations in a quasi-random order, stress-free: M changes", "rock-salt CaO with 4 M for Ca in 16 formula units, with its cations in a quasi-random order, stress-free: M changes", "rock-salt CaO with n times 1 Sr for Ca, with its cations in a quasi-random order, stress-free: the share changes"], "method": "Plane-wave PAW DFT in VASP 6.6.1 (a patched build, r10), at 0 K and without spin, in a neutral periodic cell, Ca₁₂Sr₄O₁₆. It has a cutoff of 600 eV, mostly the GW potentials, a correction for Pulay stress, and 16 k-points, moved a quarter of a step off Γ. Its cations' order is the one in that cell whose pair correlations are nearest to a random alloy's. The learned potential PET-MAD searched for distortions from 34 shaken starts, and PBEsol relaxed its lowest minimum. Each functional relaxed the atoms and the lattice itself, and went on downhill wherever a vibration at Γ was unstable, alone or with a strain, whose stiffness was taken from the learned potential. So only distortions with this cell's period were tried. Each other phase has its own search and relaxations, in a cell and on a k-mesh of its own. HSE06's energies are for the r²SCAN+rVV10 structures, as PBEsol's on a fine k-mesh plus the hybrid's change from it on a coarse one.", "definitions": "A formula unit is that of the undoped host, CaO, with its share of any added or missing atoms. Energies have no zero-point or thermal part, and no surfaces. A cell's framework is the bonds of the cations on Ca's sites, up to 1.3 times each one's mean length. The cell counts as its phase while it keeps most of the ideal framework's bonds, gains few others, and keeps roughly its shape, so it may be tilted, distorted, or rebuilt around a dopant. Coordinations are Hoppe's effective ones. Other compounds of these elements, which weren't tried, may lie lower.", "known_errors": ["Against measurements, where the first method is judged by marks that were set beforehand.", "Whether (Be,Mg)O films grow as rock salt or as wurtzite, in r²SCAN+rVV10, PBEsol, the LDA and HSE06: it's right in 2, 2, 2 and 2 of 2 (mark 100%). That passes.", "No energy of splitting has a check against measurements.", "In four cases, finer k-meshes moved these energies by up to 1.5 meV per formula unit (6% of that difference), and HSE06's by up to 4 meV (1% of that one).", "A doped cell is one arrangement, and not an average over them. So the arrangement, and the cell's shape, can decide the sign of a change, and of a trend with the share.", "The learned potential slightly favours polar forms. Of the first 135 cells that were searched again from another seed, two ended lower, by 1 and 4 meV per formula unit. "], "a_formula_unit_could_split_into": {"rock-salt CaO": 0.75, "rock-salt SrO": 0.25}, "its energy over the compounds into which it could split, in meV per formula unit": {"r²SCAN+rVV10": 53.6, "PBEsol": 49.9, "LDA": 54.9, "HSE06": 51.3, "methods_agree_on_the_sign": "yes"}, "each_phase_in_r²SCAN+rVV10": {"rock-salt": {"space_group": "Fmm2", "a_b_c_A": [4.872, 4.872, 4.881], "volume_per_formula_unit_A3": 28.97, "mean_bond_A_and_coordination": {"Ca": [2.417, 6.0], "Sr": [2.493, 6.0]}, "framework's_bonds": {"ideal": 96, "lost": 0, "new": 0}, "largest_shift_from_an_ideal_site_A": 0.11, "HSE06_gap_eV": 5.1}, "rock-salt CaO": {"space_group": "Fm-3m", "a_b_c_A": [4.777, 4.777, 4.777], "volume_per_formula_unit_A3": 27.25, "mean_bond_A_and_coordination": {"Ca": [2.388, 6.0]}, "framework's_bonds": {"ideal": 48, "lost": 0, "new": 0}, "largest_shift_from_an_ideal_site_A": 0.0, "HSE06_gap_eV": 5.34}, "rock-salt SrO": {"space_group": "Fm-3m", "a_b_c_A": [5.142, 5.142, 5.142], "volume_per_formula_unit_A3": 33.99, "mean_bond_A_and_coordination": {"Sr": [2.571, 6.0]}, "framework's_bonds": {"ideal": 48, "lost": 0, "new": 0}, "largest_shift_from_an_ideal_site_A": 0.0, "HSE06_gap_eV": 4.81}}, "run_times": ["a search with the learned potential PET-MAD, 3 runs (16 to 32 atoms): 34 to 49 s each on 16 vCPUs (AMD EPYC, Intel Xeon).", "PBEsol relaxation in VASP, 2 runs (32 atoms): 196 to 837 s each on 32 vCPUs (Intel Xeon).", "PBEsol forces on displaced atoms in VASP, 5 runs (32 atoms): 795 to 1,427 s each on 32 vCPUs (AMD EPYC, Intel Xeon).", "r²SCAN+rVV10 relaxation in VASP, 2 runs (32 atoms): 989 to 1,391 s each on 32 vCPUs (AMD EPYC).", "PBEsol permittivity and Born charges by perturbation theory in VASP, 2 runs (32 atoms): 1,206 to 1,568 s each on 32 vCPUs (AMD EPYC, Intel Xeon).", "r²SCAN+rVV10 forces on displaced atoms in VASP, 3 runs (32 atoms): 501 to 1,785 s each on 32 vCPUs (AMD EPYC).", "r²SCAN+rVV10 relaxation under constant forces in VASP (32 atoms): 1,002 s on 32 vCPUs (AMD EPYC).", "r²SCAN+rVV10 levels on a fine mesh in VASP (32 atoms): 727 s on 32 vCPUs (Intel Xeon).", "PBEsol relaxation under constant forces in VASP (32 atoms): 291 s on 32 vCPUs (AMD EPYC).", "PBEsol levels on a fine mesh in VASP, 2 runs (32 atoms): 353 to 364 s each on 32 vCPUs (AMD EPYC).", "LDA relaxation in VASP (32 atoms): 861 s on 32 vCPUs (AMD EPYC).", "LDA forces on displaced atoms in VASP (32 atoms): 850 s on 32 vCPUs (AMD EPYC).", "LDA permittivity and Born charges by perturbation theory in VASP (32 atoms): 1,041 s on 32 vCPUs (AMD EPYC).", "LDA relaxation under constant forces in VASP (32 atoms): 247 s on 32 vCPUs (AMD EPYC).", "LDA levels on a fine mesh in VASP (32 atoms): 238 s on 32 vCPUs (Intel Xeon).", "HSE06 single point in VASP, 3 runs (16 to 32 atoms): 238 to 2,034 s each on 32 vCPUs (AMD EPYC, Intel Xeon).", "dielectric-dependent hybrid single point in VASP (32 atoms): 1,853 s on 32 vCPUs (AMD EPYC).", "PBEsol relaxation in VASP, 4 runs (16 atoms): 96 to 211 s each on 16 vCPUs (AMD EPYC).", "PBEsol forces on displaced atoms in VASP, 2 runs (16 atoms): 248 to 356 s each on 16 vCPUs (AMD EPYC).", "r²SCAN+rVV10 relaxation in VASP, 2 runs (16 atoms): 925 to 951 s each on 16 vCPUs (AMD EPYC).", "PBEsol permittivity and Born charges by perturbation theory in VASP, 2 runs (16 atoms): 528 to 752 s each on 16 vCPUs (AMD EPYC).", "r²SCAN+rVV10 forces on displaced atoms in VASP, 2 runs (16 atoms): 694 to 888 s each on 16 vCPUs (AMD EPYC).", "LDA relaxation in VASP, 2 runs (16 atoms): 184 to 299 s each on 16 vCPUs (AMD EPYC).", "LDA forces on displaced atoms in VASP, 2 runs (16 atoms): 131 to 158 s each on 16 vCPUs (AMD EPYC, Intel Xeon).", "PBEsol levels on a fine mesh in VASP, 2 runs (16 atoms): 141 to 185 s each on 16 vCPUs (AMD EPYC, Intel Xeon)."]}